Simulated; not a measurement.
{"material": "amorphous Si₉₁B₉ oxynitride with 71% N", "nominal_atomic_percent": {"B": 3.68, "N": 41.94, "O": 17.13, "Si": 37.25}, "how_its_cells_were_made": "The learned potential PET-MAD-S 1.6 cooled 6 melts of about 99 atoms (starting temperature 3700 to 4400 K) at 100 to 120 K/ps, with its pressure corrected to DFT's, to 45% of their starting temperature, and then to 300 K in a few ps. VASP, in r²SCAN+rVV10 without spin, then relaxed each glass's atoms and volume at 0 K. Springs kept the hot anions from pairing. So fast a quench leaves more disorder than a real glass has, and the composition may really crystallise or unmix.", "cell": "Number 5 of 6. One cell's values scatter about the glass's.", "atoms_in_the_cell": {"B": 3, "N": 41, "O": 17, "Si": 37}, "structure": {"method": "A learned potential's quench, last relaxed in r²SCAN+rVV10 by our DFT code.", "cubic_cell_side_angstrom": 10.485, "positions_angstrom": {"B": [[4.09, 3.01, 8.17], [8.46, 1.48, 3.06], [9.52, 0.85, 0.38]], "N": [[6.7, 5.66, 9.46], [0.98, 5.52, 6.48], [0.02, 10.35, 5.79], [7.09, 4.63, 5.3], [9.52, 5.89, 9.9], [9.22, 8.88, 3.6], [0.14, 3.39, 8.52], [3.47, 6.6, 5.15], [9.57, 7.09, 1.98], [4.76, 9.07, 6.13], [9.14, 6.37, 4.96], [0.03, 4.28, 0.91], [5.92, 0.35, 0.24], [4.61, 0.85, 3.7], [1.76, 5.09, 8.95], [2.86, 0.57, 6.32], [0.85, 9.25, 1.98], [2.35, 1.77, 3.74], [7.64, 9.93, 5.68], [8.82, 1.68, 7.04], [2.6, 9.32, 4.46], [6.46, 10.3, 7.81], [0.34, 1.35, 0.97], [8.84, 10.13, 0.95], [0.74, 2.82, 5.9], [6.32, 3.13, 0.2], [9.18, 1.24, 4.27], [8.7, 2.34, 1.93], [7.17, 0.77, 2.88], [6.4, 1.92, 5.61], [0.95, 7.26, 4.12], [8.07, 3.76, 8.73], [7.93, 4.86, 1.96], [3.99, 9.66, 8.88], [6.84, 6.55, 3.77], [2.12, 8.89, 7.39], [4.09, 2.17, 9.27], [2.22, 4.59, 4.32], [5.32, 6.9, 1.23], [8.55, 6.04, 7.28], [5.47, 3.59, 7.75]], "O": [[2.98, 3.4, 7.38], [5.03, 8.36, 3.6], [2.93, 7.48, 2.37], [1.44, 10.07, 9.89], [3.0, 5.49, 0.73], [0.27, 3.24, 3.24], [4.42, 5.24, 2.96], [6.23, 8.34, 9.58], [6.44, 3.26, 3.07], [2.16, 7.63, 9.9], [2.93, 0.26, 1.52], [4.63, 3.85, 5.19], [4.27, 2.42, 1.5], [6.7, 7.47, 6.37], [4.29, 6.46, 9.19], [9.02, 1.4, 9.72], [6.96, 8.76, 1.91]], "Si": [[5.66, 6.87, 10.01], [6.44, 3.95, 9.16], [9.33, 5.61, 1.14], [6.12, 7.6, 2.64], [1.45, 3.95, 7.49], [1.43, 3.09, 4.35], [2.37, 9.0, 9.1], [1.79, 6.08, 5.06], [8.28, 5.49, 8.84], [3.86, 6.27, 1.81], [3.68, 9.81, 7.22], [0.32, 4.64, 9.73], [6.44, 9.05, 6.51], [3.23, 0.62, 4.69], [7.34, 3.31, 1.54], [5.97, 3.55, 6.09], [5.66, 9.86, 9.31], [2.79, 6.13, 9.71], [1.43, 0.04, 0.96], [9.16, 2.52, 8.51], [7.12, 10.29, 1.41], [1.56, 9.83, 6.09], [5.05, 1.95, 0.1], [3.84, 5.02, 4.45], [6.11, 1.57, 3.94], [1.81, 8.38, 3.11], [7.06, 4.89, 3.52], [9.63, 8.9, 1.91], [10.36, 2.82, 1.75], [9.76, 7.26, 3.7], [7.51, 6.29, 5.58], [7.34, 0.86, 6.67], [10.04, 1.62, 5.79], [9.89, 5.94, 6.39], [9.08, 10.05, 4.77], [4.04, 8.2, 4.86], [3.51, 1.44, 2.48]]}}, "density": {"method": "The volume that VASP's r²SCAN+rVV10 gave after the learned potential's quench.", "known_error": "It was 4% from the measured density (root mean square) in 45 oxide glasses and dense films.", "g_per_cm3": 2.76}, "thermal_conductivity": {"method": "Calculated by the harmonic theory of Allen and Feldman, in r²SCAN+rVV10 without spin, by our plane-wave PAW DFT code. That relaxed the cell's atoms again at its volume, to 0.003 eV/Å, and found its force constants by perturbation theory, at 500 eV and Γ. They were interpolated to 4×4×4 wavevectors, with the long-ranged forces of the Born charges. A mode's diffusivity sums its couplings to the others by the heat flux, and we gave that sum's delta function a Gaussian's standard deviation of 1.8 meV, which is four spacings of the lower half of the modes. The modes have Bose–Einstein statistics, and the structure is frozen at every temperature. Anharmonicity, the long free paths of sound waves, any electrons' heat and a film's interfaces are left out.", "known_error": "It usually reads low, and it failed its check on films. For about 55 bulk oxide glasses at room temperature, it gave a median 0.8 of the measured value, and 0.65 to 1.1 for eight in ten. About a quarter of those were measured as diffusivities, which we multiplied by our own heat capacities. For 19 oxide and nitride films the median was 0.8 too, but that range was 0.5 to 1.6, and it predicted the changes between one laboratory's films no better than assuming none. In–Zn and In–Ga–Zn oxides read 0.45 to 0.75, and no oxide of Hf or Zr could be checked. Other temperatures are nearly unchecked, and the cold values can be much lower still, as Si₃N₄'s was at 100 K.", "cautions": ["Some of these results are doubtful; see the notes after them."], "at_300_k_w_per_m_k": 1.22, "along_x_y_and_z_at_300_k_w_per_m_k": [1.24, 1.13, 1.29], "by_temperature_w_per_m_k": {"100 K": 0.456, "150 K": 0.732, "200 K": 0.944, "250 K": 1.1, "300 K": 1.22, "400 K": 1.39, "500 K": 1.49, "600 K": 1.55}, "notes_on_the_results": {"cautions": ["In this cell, halving or doubling the Gaussian changes the value at 100 K by 14%."]}}, "dielectric_response": {"method": "Perturbation theory in r²SCAN+rVV10 by our DFT code, on a shifted 2×2×2 mesh, with the ions' part from the harmonic modes at Γ. One soft mode can dominate that part in a cell.", "known_error": "These weren't themselves checked against measurements. In 356 oxide cells both constants were a median 2% above those of a method in VASP, whose static constant erred by about 25% against measured oxides. That one was 1.6 to 1.8 times too high for five of nine films with much La or Zr, and only 0.4 to 0.6 of the four highest measured constants, those of Nb₂O₅, SrTa₂O₆, LaLuO₃ and a bismuth borate.", "electronic_dielectric_constant": 3.45, "static_dielectric_constant": 6.95, "mean_born_charges_e": {"B": 2.25, "N": -2.28, "O": -1.97, "Si": 3.25}}, "run_times": ["r²SCAN+rVV10 relaxation, perturbation theory with a field and Allen–Feldman sums in our DFT code (98 atoms): 442 s on 16 vCPUs (AMD EPYC)."]}